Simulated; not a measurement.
{"formula": "Ba4GeSb4", "space_group": "P4_2/nmc", "property": "orbital make-up of the electronic states", "method": {"name": "r²SCAN+rVV10, with Löwdin's projections of the states", "program": "our DFT code", "known_error": "In our tests on 61 crystals, our DFT code and VASP agreed within 0.05 eV on a centre and 1 point on a share nine times in ten, but another choice of orbitals often changes a share by 10 to 60% of itself, and typically moves a centre by 0.1 eV, or by 0.3 for an early metal's d and 0.7 for a metal's p."}, "notes": ["Our DFT code projects the states on free atoms' orbitals, made orthogonal by Löwdin's method, and our own script averages over energy, so counts and shares are approximate.", "A shell's centre is the mean energy of the middle 80% of its filled states, over all its element's atoms, and its marks are the means around their 10% and 90% points. Its count includes its share of the bonds, so a formally empty shell has one too.", "Energies are from the valence-band top, and states are counted down to −17 eV. A shell may have gaps between its marks, so its centre is a mean and needn't be a level. Weight in a distant band can pull a mark far out, and the centre too.", "The shares of the highest filled and the lowest empty state are means over any states that are degenerate with them. Those within 0.3 eV can differ, since a flatter band nearby can outweigh that state.", "The rest of the states lies in shells that aren't named, such as most elements' outer s, or in no orbital, as between the atoms. Most metals' empty p shells aren't projected on, so their neighbours' counts and shares take in part of that weight.", "The empty d shell of Ba is projected on for the shares, and not for the counts.", "The d shell of Ba is wide enough to take in part of the neighbours' states, so its weight in the filled states can be too high.", "These states are calculated without spin–orbit coupling, which would split Ba 5p and Sb 5p, and could mix or swap the make-up of the band edges."], "caution": "The crystal's structure or ground state is in some doubt; see the notes after the results.", "structure": {"origin_choice": 2, "cell": {"a": 9.939, "c": 7.187}, "sites": [["Ba", "8g", 0.25, 0.0134, 0.5552], ["Ge", "2a", 0.75, 0.25, 0.75], ["Sb", "8g", 0.25, 0.521, 0.0465]], "relaxed_in": "r²SCAN+rVV10", "starting_structure": "a calculated one from the Alexandria database"}, "values": {"filled_shells": {"Ba 5p": {"electrons_per_atom": 6.0, "centre_eV": -13.6, "lower_mark_eV": -13.8, "upper_mark_eV": -13.3}, "Ge 4s": {"electrons_per_atom": 1.4, "centre_eV": -9.21, "lower_mark_eV": -11.3, "upper_mark_eV": -6.5}, "Ge 4p": {"electrons_per_atom": 2.8, "centre_eV": null, "lower_mark_eV": null, "upper_mark_eV": -2.6}, "Sb 5s": {"electrons_per_atom": 1.7, "centre_eV": -8.37, "lower_mark_eV": -9.9, "upper_mark_eV": -5.9}, "Sb 5p": {"electrons_per_atom": 4.5, "centre_eV": -1.46, "lower_mark_eV": -3.8, "upper_mark_eV": -0.5}}, "shares_within_0.3_eV_of_the_valence_band_top_percent": {"Sb 5p": 84, "Ba 5d": 12, "the rest": 3}, "shares_within_0.3_eV_of_the_conduction_band_bottom_percent": {"Ba 5d": 46, "Sb 5p": 34, "Ge 4s": 8, "Ge 4p": 3, "Sb 5s": 2, "the rest": 8}, "shares_of_the_highest_filled_state_percent": {"Sb 5p": 89, "Ba 5d": 7, "the rest": 4}, "shares_of_the_lowest_empty_state_percent": {"Ba 5d": 47, "Sb 5p": 35, "Ge 4s": 7, "Ge 4p": 1, "Sb 5s": 1, "the rest": 9}}, "ground_state": {"method": "r²SCAN+rVV10", "program": "our DFT code", "energy_above_hull_meV_per_atom": 31, "magnetic_order": "none"}, "notes_on_the_results": {"notes": ["Part of Ge 4p lies far down, among the s bands, which pull its lower mark down to −9.1 eV, and can pull its centre too, which comes out at −4.21 eV, so neither is given as a value.", "The highest energy at which Ba 5p holds most of the states is −13.44 eV, and the next band begins 2.65 eV above that.", "The remaining notes are on the crystal's structure and ground state.", "In r²SCAN+rVV10, a gap as narrow as this crystal's is often half the real one, or less.", "Spin–orbit coupling takes the ground state's density of states at the Fermi level from 0.00 to 0.05 per eV per atom."]}, "run_times": {"this_property": ["Our DFT code, r²SCAN+rVV10 single point with density of states, 2 runs (18 atoms, 80 k-points, 288-point k-mesh for the density of states): 2.0 min each on 16 vCPUs (Intel Xeon).", "Of these, the runs added for the analysis of the shells (methods run: r²SCAN+rVV10) used 32 vCPU-minutes.", "Of these, the runs added for the analysis of the band edges (methods run: r²SCAN+rVV10) used 32 vCPU-minutes.", "A calculation may also rest on runs that weren't added for it."]}}